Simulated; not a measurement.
{"formula": "LiRhCl4", "space_group": "P2/m", "property": "refractive index and optical absorption", "method": {"name": "r²SCAN+rVV10 by independent particles, moved to HSE06's gap, without excitons, local fields, phonons or spin–orbit coupling", "program": "dft", "known_error": "In our tests on 54 crystals with direct gaps over 1.2 eV, it missed the refractive index measured below the gap by 3% on average, while Abbe numbers were about a quarter too high, and absorption near the edge was often only half the measured."}, "notes": ["Local fields would lower the index and the absorption most for light polarised perpendicular to its layers. In our tests on four layered semiconductors, that index less the one within the layers was 0.2 to 0.6 too high, so a large birefringence may be half the real one, and a small one many times too small or of the wrong sign.", "If this gap lies between the filled and the empty d levels of Rh, excitations within that shell can absorb light far below it.", "The onsets share the error of HSE06's gap. In our tests on 13 compounds of Ru, Rh or Os without moments, to which it gave under 2.3 eV, HSE06's gap was always wider than the measured one, by 0.35 eV on average.", "Coordinates of k are in the reciprocal axes of the conventional cell.", "The remaining notes are on the crystal's structure and ground state.", "In our tests on compounds of Rh, Ir, Pd, Pt or Au with oxygen or a halogen, the gap in r²SCAN+rVV10 was typically 30 to 50% narrower than HSE06's, which may itself be too wide."], "structure": {"cell": {"a": 5.572, "b": 3.499, "c": 6.149, "beta": 90.8}, "sites": [["Li", "1a", 0, 0, 0], ["Rh", "1f", 0, 0.5, 0.5], ["Cl", "2m", 0.2335, 0, 0.6488], ["Cl", "2n", 0.2395, 0.5, 0.1873]], "relaxed_in": "r²SCAN+rVV10", "starting_structure": "a calculated one from the Alexandria database"}, "values": {"refractive_index_at_long_wavelengths": 2.12, "electronic_permittivity": 4.48, "refractive_index_at_589_nm": 2.22, "refractive_index_at_589_nm_by_polarisation": {"at 44° from c": 2.16, "at 43° from a": 2.2, "along b": 2.31}, "birefringence_at_long_wavelengths": 0.137, "birefringence_at_589_nm": 0.15, "abbe_number": 12, "onset_of_direct_absorption_at_1_per_μm_eV": 3.09, "onset_above_band_gap_eV": 0.36, "onset_of_direct_absorption_at_10_per_μm_eV": 3.3, "direct_absorption_at_589_nm_per_μm": 0, "efficiency_of_an_ideal_solar_cell_0.5_μm_thick_by_direct_absorption_percent": 3.1}, "ground_state": {"method": "r²SCAN+rVV10", "program": "dft", "energy_above_hull_meV_per_atom": 27, "magnetic_order": "none"}, "notes_on_the_results": {"notes": ["Every transition is moved up by 1.34 eV, which makes the least direct gap 3.09 eV, as in HSE06. The band gap in HSE06 is 2.73 eV, and without phonons nothing is absorbed between the two.", "The transition across r²SCAN+rVV10's least direct gap, at a point near k = (0.46, 0.21, 0.41), is weak: its Kane energy 2|p|²/m is 0.11 eV, as a mean over polarisations. The first transition at that point whose mean Kane energy is 1 eV or more lies 2.61 eV higher.", "Some polarisation reaches 1 per μm at 3.09 eV, and at 3.17 eV all of them do, a spread of 0.09 eV. The first polarisation lies at 14° from a and the last at 20° from c, 84° apart.", "Up to 10 eV, the mean ε₂, smoothed by 0.1 eV, has peaks of 1.7 at 3.4 eV, 4.6 at 5.0 eV, 6.8 at 6.0 eV and 2.4 at 7.5 eV.", "Sunlight (AM1.5G) offers 3.7 mA/cm² above the band gap of 2.73 eV, of which a film 500 nm thick on a mirror, with no reflection at its front, absorbs 1.4 by direct transitions. With only the radiative loss of a perfect absorber with that gap, a film's efficiency would be 3.1%. With so indirect a gap a real film also absorbs with a phonon's help, as silicon does, and could be far more efficient."]}, "run_times": {"this_property": ["HSE06 single point with band energies (6 atoms, 128 k-points, bands at 2 k-points): 8 s on 16 vCPUs (AMD EPYC).", "r²SCAN+rVV10 single point with independent-particle optics (6 atoms, 144 k-points, 72-point k-mesh for the optics, 53 bands, k·p interpolation between the k-points): 18 s on 4 vCPUs (Intel Xeon).", "r²SCAN+rVV10 single point with independent-particle optics (6 atoms, 144 k-points, 1 k-point for the optics, 16 empty bands): 12 s on 4 vCPUs (Intel Xeon).", "Together these used 4.1 vCPU-minutes."]}}